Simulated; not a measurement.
{"formula": "(NH4)2SrFe(CN)6·2H2O", "space_group": "C2/c", "property": "phonon spectrum", "method": {"name": "harmonic phonons by finite displacements in r²SCAN+rVV10", "program": "The DFT code for the forces and phonopy 4.13 for the interpolation, with our own scripts for the force constants and sums", "known_error": "In our tests of r²SCAN on insulators without moments, the highest optical frequency at Γ, without any longitudinal shift, was typically 1.3% from the measured one (91 crystals) and the entropy at 298 K 1.2% (62), with nine in ten within about 6 and 4%, but one soft polar mode was 30% too low."}, "notes": ["The force constants are from frozen waves at 6 distinct wavevectors, on a superlattice that is at least 14 Å across.", "The LO–TO splitting is from Born charges and ε∞ found by perturbation theory with r²SCAN.", "The sums over the modes are given whether or not the crystal survives to each temperature, and leave out anharmonicity and thermal expansion.", "An instability between the calculated wavevectors could be missed, as could a weak one to a uniform strain.", "The Debye temperature is that of a Debye spectrum with the same mean frequency, and can lie far from the usual one, which rests on the sound waves.", "The dispersion's lines are in the reciprocal axes of the conventional cell, and run from Γ up to the wave that doubles the primitive cell. A point with * is interpolated, which is least sure for the lowest branches, and can make a real mode imaginary. At ζ = 0 the longitudinal modes have their shift for that direction. Only the lowest and the highest modes are listed, and … stands for the rest.", "Wavevectors q are in the reciprocal axes of the conventional cell.", "The remaining notes are on the crystal's structure and ground state.", "The gap in r²SCAN+rVV10 is typically 20 to 30% too narrow, by our tests."], "caution": "Some of these results are doubtful; see the notes after them.", "structure": {"cell": {"a": 12.103, "b": 7.413, "c": 15.05, "beta": 106.61}, "sites": [["Sr", "4e", 0, 0.2341, 0.25], ["Fe", "4c", 0.25, 0.25, 0], ["C", "8f", 0.138, 0.0868, 0.935], ["C", "8f", 0.1543, 0.3198, 0.0726], ["C", "8f", 0.1876, 0.4335, 0.9145], ["O", "8f", 0.1913, 0.0635, 0.2538], ["N", "8f", 0.0675, 0.0159, 0.3953], ["N", "8f", 0.0984, 0.3685, 0.1201], ["N", "8f", 0.1107, 0.2423, 0.5738], ["N", "8f", 0.1549, 0.449, 0.3614], ["H", "8f", 0.0594, 0.1545, 0.5976], ["H", "8f", 0.0891, 0.2274, 0.5032], ["H", "8f", 0.0969, 0.3739, 0.5907], ["H", "8f", 0.1959, 0.2077, 0.6021], ["H", "8f", 0.2292, 0.0254, 0.7994], ["H", "8f", 0.237, 0.0644, 0.2104]], "relaxed_in": "r²SCAN+rVV10", "starting_structure": "a measured one from the Crystallography Open Database"}, "values": {"has_imaginary_modes": null, "highest_frequency_cm-1": 3746, "optical_frequencies_at_gamma_cm-1": [39, 45, 51, 52, 55, 59, 62, 64, 79, 89, 96, 98, 102, 102, 104, 109, 111, 125, 126, 127, 135, 136, 136, 143, 143, 144, 146, 147, 148, 150, 154, 160, 164, 165, 168, 176, 177, 190, 191, 193, 197, 198, 199, 204, 205, 210, 218, 225, 226, 240, 241, 241, 246, 252, 253, 255, 260, 268, 268, 276, 276, 296, 303, 309, 314, 315, 318, 324, 327, 360, 360, 366, 369, 371, 372, 373, 380, 387, 391, 433, 438, 450, 452, 452, 455, 456, 458, 462, 462, 466, 466, 476, 478, 509, 510, 512, 514, 519, 519, 523, 530, 540, 542, 547, 547, 553, 556, 561, 566, 611, 631, 632, 633, 635, 635, 636, 639, 1451, 1452, 1452, 1452, 1462, 1465, 1465, 1465, 1468, 1469, 1469, 1470, 1618, 1618, 1624, 1624, 1703, 1706, 1713, 1714, 1716, 1716, 1725, 1727, 2077, 2078, 2081, 2082, 2086, 2095, 2097, 2102, 2102, 2104, 2158, 2158, 3199, 3199, 3201, 3201, 3249, 3249, 3249, 3249, 3304, 3304, 3304, 3304, 3380, 3380, 3385, 3388, 3659, 3660, 3660, 3661, 3734, 3735, 3736, 3746], "frequencies_at_zone_boundary_cm-1": {"q = (0, 0, 1/2)": [31, 31, 36, 36, 42, 42, 55, 55, 57, 57, 70, 70, 88, 88, 96, 96, 111, 111, 116, 116, 129, 129, 131, 131, 138, 138, 141, 141, 144, 144, 149, 149, 151, 151, 161, 161, 168, 168, 177, 177, 191, 191, 196, 196, 203, 203, 206, 206, 214, 214, 227, 227, 240, 240, 247, 247, 254, 254, 258, 258, 268, 268, 276, 276, 298, 298, 313, 313, 321, 321, 325, 325, 360, 360, 368, 368, 372, 372, 377, 377, 389, 389, 435, 435, 452, 452, 453, 453, 457, 457, 462, 462, 466, 466, 477, 477, 510, 510, 513, 513, 519, 519, 526, 526, 541, 541, 547, 547, 555, 555, 563, 563, 628, 628, 635, 635, 635, 635, 640, 640, 1451, 1451, 1453, 1453, 1465, 1465, 1465, 1465, 1469, 1469, 1470, 1470, 1618, 1618, 1624, 1624, 1705, 1705, 1714, 1714, 1715, 1715, 1726, 1726, 2078, 2078, 2082, 2082, 2096, 2096, 2102, 2102, 2104, 2104, 2158, 2158, 3199, 3199, 3201, 3201, 3249, 3249, 3249, 3249, 3304, 3304, 3304, 3304, 3380, 3380, 3389, 3389, 3660, 3660, 3661, 3661, 3734, 3734, 3746, 3746], "q = (1, 0, 0)": [33, 36, 44, 52, 54, 59, 60, 60, 67, 78, 80, 81, 84, 88, 93, 96, 97, 104, 106, 107, 111, 117, 123, 123, 127, 127, 136, 142, 144, 144, 145, 151, 156, 156, 157, 168, 168, 174, 178, 179, 185, 190, 191, 193, 196, 209, 212, 213, 223, 226, 226, 234, 236, 237, 238, 248, 252, 258, 263, 266, 268, 269, 277, 279, 296, 301, 303, 311, 319, 320, 320, 329, 366, 366, 371, 371, 371, 374, 377, 380, 384, 388, 432, 438, 450, 453, 453, 456, 456, 458, 463, 463, 467, 469, 478, 480, 509, 510, 511, 514, 518, 519, 522, 528, 540, 542, 546, 547, 553, 556, 559, 564, 610, 617, 632, 633, 636, 637, 640, 645, 1450, 1451, 1452, 1452, 1462, 1462, 1462, 1463, 1468, 1470, 1480, 1483, 1616, 1616, 1624, 1625, 1704, 1707, 1710, 1712, 1719, 1720, 1720, 1720, 2078, 2080, 2084, 2084, 2092, 2098, 2099, 2102, 2102, 2105, 2158, 2158, 3197, 3197, 3204, 3204, 3249, 3250, 3257, 3259, 3306, 3308, 3309, 3310, 3382, 3382, 3384, 3384, 3660, 3660, 3662, 3664, 3735, 3735, 3736, 3739], "q = (1/2, 1/2, 1/2)": [34, 41, 43, 50, 50, 56, 66, 66, 67, 75, 78, 79, 92, 92, 95, 98, 99, 102, 105, 106, 110, 116, 119, 123, 125, 132, 134, 135, 140, 143, 146, 147, 150, 156, 163, 163, 166, 168, 173, 177, 182, 194, 194, 200, 205, 207, 211, 215, 218, 226, 234, 235, 235, 238, 241, 245, 257, 258, 258, 260, 270, 272, 273, 275, 300, 305, 308, 310, 317, 322, 323, 323, 362, 364, 371, 372, 372, 375, 377, 380, 385, 387, 435, 437, 451, 453, 454, 455, 456, 458, 462, 463, 467, 467, 496, 496, 498, 499, 509, 510, 514, 514, 518, 519, 541, 542, 547, 547, 553, 554, 590, 591, 594, 595, 631, 632, 635, 635, 642, 644, 1450, 1451, 1453, 1455, 1462, 1463, 1465, 1466, 1469, 1470, 1474, 1478, 1621, 1621, 1621, 1621, 1708, 1708, 1709, 1711, 1716, 1719, 1721, 1723, 2077, 2079, 2083, 2085, 2091, 2098, 2099, 2100, 2104, 2111, 2158, 2158, 3199, 3201, 3205, 3206, 3248, 3252, 3255, 3258, 3304, 3305, 3306, 3314, 3381, 3383, 3384, 3385, 3659, 3661, 3661, 3661, 3735, 3736, 3738, 3739], "q = (1, 0, 1/2)": [39, 39, 50, 50, 54, 54, 63, 63, 68, 68, 76, 76, 83, 83, 92, 92, 104, 104, 114, 114, 117, 117, 123, 123, 125, 125, 134, 134, 139, 139, 152, 152, 158, 158, 164, 164, 167, 167, 178, 178, 188, 188, 192, 192, 204, 204, 213, 213, 224, 224, 231, 231, 234, 234, 245, 245, 255, 255, 264, 264, 269, 269, 277, 277, 297, 297, 309, 309, 318, 318, 326, 326, 366, 366, 371, 371, 373, 373, 379, 379, 386, 386, 435, 435, 452, 452, 455, 455, 457, 457, 463, 463, 468, 468, 478, 478, 510, 510, 512, 512, 518, 518, 525, 525, 541, 541, 547, 547, 554, 554, 561, 561, 613, 613, 633, 633, 636, 636, 643, 643, 1450, 1450, 1452, 1452, 1462, 1462, 1463, 1463, 1469, 1469, 1481, 1481, 1616, 1616, 1625, 1625, 1705, 1705, 1711, 1711, 1719, 1719, 1720, 1720, 2080, 2080, 2083, 2083, 2094, 2094, 2101, 2101, 2103, 2103, 2158, 2158, 3197, 3197, 3204, 3204, 3249, 3249, 3258, 3258, 3306, 3306, 3310, 3310, 3382, 3382, 3384, 3384, 3660, 3660, 3663, 3663, 3735, 3735, 3738, 3738], "q = (1/2, 1/2, 0)": [40, 43, 46, 47, 55, 55, 61, 69, 71, 74, 80, 81, 85, 87, 90, 96, 99, 102, 105, 111, 112, 117, 119, 123, 125, 128, 134, 135, 141, 144, 146, 147, 155, 157, 158, 160, 165, 170, 172, 176, 186, 194, 196, 199, 204, 205, 211, 213, 222, 225, 233, 235, 236, 238, 242, 247, 255, 256, 259, 261, 271, 272, 272, 274, 299, 307, 307, 309, 319, 319, 321, 325, 362, 364, 371, 371, 373, 374, 379, 381, 385, 386, 436, 436, 452, 452, 455, 455, 456, 458, 462, 463, 466, 467, 496, 497, 498, 499, 509, 510, 514, 514, 518, 518, 542, 542, 546, 547, 553, 553, 591, 592, 593, 594, 632, 632, 635, 635, 642, 644, 1450, 1451, 1453, 1455, 1462, 1462, 1465, 1466, 1469, 1470, 1475, 1478, 1621, 1621, 1621, 1621, 1708, 1708, 1709, 1711, 1716, 1719, 1722, 1723, 2078, 2079, 2084, 2085, 2091, 2095, 2098, 2101, 2108, 2109, 2158, 2158, 3199, 3201, 3204, 3206, 3248, 3252, 3255, 3258, 3304, 3304, 3305, 3314, 3381, 3383, 3384, 3385, 3659, 3660, 3661, 3661, 3735, 3736, 3738, 3739]}, "dispersion_cm-1": {"(ζ, 0, 0)": {"ζ = 0": [0, 0, 0, 39, 45, 51, 52, 55, 61, 62, 64, 79, 89, 96, 98, 102, 102, "…", 3661, 3734, 3735, 3737, 3746], "ζ = 1/2*": [34, 36, 42, 45, 46, 52, 53, 58, 67, 71, 71, 79, 83, 91, 95, "…", 3664, 3734, 3735, 3737, 3742], "ζ = 1": [33, 36, 44, 52, 54, 59, 60, 60, 67, 78, 80, 81, 84, 88, 93, "…", 3664, 3735, 3735, 3736, 3739]}, "(0, ζ, 0)": {"ζ = 0": [0, 0, 0, 39, 45, 51, 52, 55, 59, 62, 64, 79, 91, 96, 98, 102, 102, "…", 3661, 3734, 3736, 3737, 3746], "ζ = 1/2*": [38, 41, 45, 46, 53, 64, 65, 66, 70, 74, 77, 79, 83, 87, 92, "…", 3662, 3735, 3735, 3738, 3739], "ζ = 1": [33, 36, 44, 52, 54, 59, 60, 60, 67, 78, 80, 81, 84, 88, 93, "…", 3664, 3735, 3735, 3736, 3739]}, "(0, 0, ζ)": {"ζ = 0": [0, 0, 0, 39, 45, 51, 52, 55, 62, 64, 68, 79, 89, 98, 102, 102, 104, "…", 3661, 3734, 3735, 3746, 3746], "ζ = 1/4*": [16, 18, 29, 40, 44, 46, 47, 56, 56, 68, 71, 79, 82, 93, 94, "…", 3661, 3661, 3734, 3734, 3746, 3746], "ζ = 1/2": [31, 31, 36, 36, 42, 42, 55, 55, 57, 57, 70, 70, 88, 88, 95, 95, 111, 111, 116, 116, 129, 129, 131, 131, 138, 138, 141, 141, 144, 144, "…", 3389, 3389, 3660, 3660, 3661, 3661, 3734, 3734, 3746, 3746]}}, "density_of_states": {"bin_width_cm-1": 200, "percent_of_modes": [25, 21, 17, 4, 0, 0, 0, 7, 7, 0, 7, 0, 0, 0, 0, 1, 8, 0, 4]}, "mean_frequency_cm-1": 1008, "mean_frequency_by_element_cm-1": {"Sr": 128, "Fe": 355, "C": 740, "O": 340, "N": 542, "H": 1691}, "debye_temperature_of_the_mean_frequency_K": 1933, "widest_gap_cm-1": 1039, "branch_groups": [{"branches": 64, "range_cm-1": [0, 285], "kinetic_energy_percent": {"N": 48, "O": 16, "H": 14}}, {"branches": 8, "range_cm-1": [296, 333], "kinetic_energy_percent": {"H": 84}}, {"branches": 10, "range_cm-1": [360, 391], "kinetic_energy_percent": {"C": 42, "H": 39, "N": 18}}, {"branches": 2, "range_cm-1": [432, 438], "kinetic_energy_percent": {"N": 52, "C": 40}}, {"branches": 10, "range_cm-1": [450, 469], "kinetic_energy_percent": {"C": 44, "N": 42}}, {"branches": 10, "range_cm-1": [476, 532], "kinetic_energy_percent": {"C": 54, "H": 36}}, {"branches": 16, "range_cm-1": [540, 646], "kinetic_energy_percent": {"C": 54, "H": 25, "Fe": 13}}, {"branches": 12, "range_cm-1": [1450, 1483], "kinetic_energy_percent": {"H": 87, "N": 13}}, {"branches": 4, "range_cm-1": [1616, 1626], "kinetic_energy_percent": {"H": 92}}, {"branches": 8, "range_cm-1": [1703, 1727], "kinetic_energy_percent": {"H": 100}}, {"branches": 10, "range_cm-1": [2077, 2111], "kinetic_energy_percent": {"C": 55, "N": 44}}, {"branches": 2, "range_cm-1": [2158, 2158], "kinetic_energy_percent": {"C": 57, "N": 43}}, {"branches": 4, "range_cm-1": [3197, 3209], "kinetic_energy_percent": {"H": 96}}, {"branches": 4, "range_cm-1": [3248, 3261], "kinetic_energy_percent": {"H": 93}}, {"branches": 4, "range_cm-1": [3304, 3315], "kinetic_energy_percent": {"H": 92}}, {"branches": 4, "range_cm-1": [3380, 3389], "kinetic_energy_percent": {"H": 92}}, {"branches": 4, "range_cm-1": [3659, 3666], "kinetic_energy_percent": {"H": 96}}, {"branches": 4, "range_cm-1": [3734, 3746], "kinetic_energy_percent": {"H": 93}}], "zero_point_energy_meV_per_atom": 187.4, "vibrational_free_energy_meV_per_atom": {"50 K": 187, "100 K": 185, "200 K": 177, "298 K": 163, "600 K": 95, "1000 K": -36}, "vibrational_entropy_J_per_K_mol_atoms": {"50 K": 1.6, "100 K": 4.8, "200 K": 10.9, "298 K": 15.9, "600 K": 26.7, "1000 K": 36.2}, "isochoric_heat_capacity_J_per_K_mol_atoms": {"50 K": 2.9, "100 K": 6.5, "200 K": 11.2, "298 K": 13.6, "600 K": 17.2, "1000 K": 19.9}, "isochoric_specific_heat_at_298_K_J_per_g_K": 1.1, "mean_on_site_force_constant_N_per_m": {"Sr": 109, "Fe": 612, "C": 703, "O": 581, "N": 707, "H": 268}, "rms_displacement_along_one_axis_at_298_K_Å": null, "rms_displacement_along_one_axis_at_0_K_Å": null, "rms_displacement_by_axis_at_298_K_Å": null}, "ground_state": {"method": "r²SCAN+rVV10", "program": "dft", "energy_above_hull_meV_per_atom": 127, "magnetic_order": "none"}, "notes_on_the_results": {"notes": ["The optical frequencies at Γ are without the shift of the longitudinal modes, which takes none above the highest.", "The zone's boundary is listed only where a wave doubles the cell. The softest mode there has 32% of its kinetic energy on N, 21% on Sr, 18% on C, 13% on Fe and 12% on O.", "A mode at Γ or on the zone's boundary is too soft, beside the calculation's noise, to be sure of its frequency or that it's real, so the displacements are unsettled and may be far off, and the sums at 50 to 200 K are less sure than the rest."]}, "run_times": {"this_property": ["r²SCAN+rVV10 single point, 416 runs: from 13 s (60 atoms, 24 k-points) to 89 s (120 atoms, 12 k-points) on 16 vCPUs, summing to 5.0 h.", "r²SCAN DFPT permittivity and Born charges with their ground state (60 atoms, 18 k-points, further k-points of its own for the field's response): 38 s on 16 vCPUs (Intel Xeon).", "phonopy, phonon spectrum and thermal properties from given force constants (60 atoms): 43 s on 4 vCPUs (AMD EPYC).", "phonopy, phonon density of states from given force constants (60 atoms): 17 s on 4 vCPUs (AMD EPYC).", "phonopy, phonon dispersion from given force constants (60 atoms): 3 s on 4 vCPUs (AMD EPYC).", "Together these used 80 vCPU-hours."]}}